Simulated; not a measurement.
{"formula": "LaMg4Ir", "space_group": "Pmma", "property": "plasma frequency and Fermi velocity", "method": {"name": "r²SCAN", "program": "The DFT code and BoltzTraP2 26.3.1", "known_error": "In our tests on 28 metals, its plasma frequencies missed the measured ones by 13% in the median and were mostly too high, most of all in the magnets Fe and FeSn, at 1.7 and 2.6 times the measured."}, "notes": ["BoltzTraP2 interpolated the bands from 858 irreducible k-points. The sums over the Fermi surface are at 300 K, without spin–orbit coupling. The plasma frequency is Drude's, unscreened. All electrons are taken to have one mean free path λ, which isn't calculated. Correlations that make electrons heavier are left out."], "values": {"plasma_frequency_eV": 3.4, "rms_fermi_velocity_1e5_m_per_s": 4.65, "resistivity_times_mean_free_path_1e-16_ohm_m2": 21.3, "lowest_plasma_frequency_eV": 2.68, "highest_plasma_frequency_eV": 4.26, "resistivity_times_mean_free_path_along_best_axis_1e-16_ohm_m2": 14.4, "resistivity_times_mean_free_path_along_worst_axis_1e-16_ohm_m2": 31.5}, "structure": {"cell": {"a": 8.454, "b": 4.419, "c": 7.502}, "sites": [["La", "2e", 0.25, 0, 0.4158], ["Mg", "2a", 0, 0, 0], ["Mg", "2f", 0.25, 0.5, 0.0337], ["Mg", "4j", 0.0661, 0.5, 0.7062], ["Ir", "2e", 0.25, 0, 0.7815]], "relaxed_in": "r²SCAN", "starting_structure": "a calculated one from the Alexandria database"}, "ground_state": {"method": "r²SCAN", "program": "dft", "energy_above_hull_meV_per_atom": 9, "magnetic_order": "none"}, "notes_on_the_results": {"notes": ["The plasma frequency is 4.26 eV along b, 3.07 along a and 2.68 along c, with a root mean square of 3.40. On their own k-mesh, these sums have 0.48 states per eV and atom at the Fermi level.", "The resistivity times λ is 14.4 × 10⁻¹⁶ Ω m² along b, 25.2 along a and 31.5 along c, with a harmonic mean of 21.3."]}, "run_times": {"this_property": ["r²SCAN single point with band energies, 7 runs (12 atoms, 168 k-points): from 9 s (bands at 60 k-points) to 39 s (bands at 858 k-points) on 16 vCPUs (AMD EPYC), summing to 2.2 min.", "BoltzTraP2, band interpolation and Boltzmann transport, 4 runs (12 atoms, 7 bands): from 4 s (60 irreducible k-points) to 8 s (858 irreducible k-points) on 4 vCPUs (AMD EPYC), summing to 22 s.", "Together these used 37 vCPU-minutes."]}}